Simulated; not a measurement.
{"formula": "C13H8Co2MoO7", "space_group": "P-1", "property": "orbital make-up of the electronic states", "method": {"name": "r²SCAN+rVV10, with Löwdin's projections of the states", "program": "our DFT code", "known_error": "In our tests on 61 crystals, our DFT code and VASP agreed within 0.05 eV on a centre and 1 point on a share nine times in ten, but another choice of orbitals often changes a share by 10 to 60% of itself, and typically moves a centre by 0.1 eV, or by 0.3 for an early metal's d and 0.7 for a metal's p."}, "notes": ["Our DFT code projects the states on free atoms' orbitals, made orthogonal by Löwdin's method, and our own script averages over energy, so counts and shares are approximate.", "A shell's centre is the mean energy of the middle 80% of its filled states, over all its element's atoms, and its marks are the means around their 10% and 90% points. Its count includes its share of the bonds, so a formally empty shell has one too.", "What a shell has below the lowest energy that is counted, as in the 2s bands of N, O and F, is left out, so its count can be short.", "Energies are from the valence-band top, and states are counted down to −12 eV. A shell may have gaps between its marks, so its centre is a mean and needn't be a level. Weight in a distant band can pull a mark far out, and the centre too.", "The shares of the highest filled and the lowest empty state are means over any states that are degenerate with them. Those within 0.3 eV can differ, since a flatter band nearby can outweigh that state.", "The rest of the states lies in shells that aren't named, such as most elements' outer s, or in no orbital, as between the atoms. Most metals' empty p shells aren't projected on, so their neighbours' counts and shares take in part of that weight."], "caution": "The crystal's structure or ground state is in some doubt; see the notes after the results.", "structure": {"cell": {"a": 9.149, "b": 9.423, "c": 9.841, "alpha": 111.17, "beta": 116.45, "gamma": 96.85}, "sites": [["Co", "2i", 0.0581, 0.0227, 0.3015], ["Co", "2i", 0.1859, 0.1986, 0.7767], ["Mo", "2i", 0.0914, 0.9033, 0.5244], ["H", "2i", 0.0156, 0.5406, 0.4077], ["H", "2i", 0.1664, 0.7286, 0.7492], ["H", "2i", 0.2028, 0.6687, 0.3066], ["H", "2i", 0.4336, 0.9754, 0.8503], ["H", "2i", 0.4534, 0.9402, 0.5776], ["H", "2i", 0.4702, 0.6133, 0.684], ["H", "2i", 0.403, 0.4758, 0.1944], ["H", "2i", 0.5365, 0.4525, 0.5895], ["C", "2i", 0.0973, 0.1835, 0.2602], ["C", "2i", 0.1273, 0.6492, 0.4882], ["C", "2i", 0.1644, 0.9131, 0.2135], ["C", "2i", 0.137, 0.3715, 0.8581], ["C", "2i", 0.1792, 0.1303, 0.5576], ["C", "2i", 0.1691, 0.0789, 0.8889], ["C", "2i", 0.2039, 0.7492, 0.6666], ["C", "2i", 0.224, 0.7178, 0.4338], ["C", "2i", 0.3428, 0.2439, 0.6072], ["C", "2i", 0.3467, 0.8797, 0.7211], ["C", "2i", 0.3596, 0.8598, 0.5777], ["C", "2i", 0.41, 0.2787, 0.9207], ["C", "2i", 0.4956, 0.5024, 0.6795], ["O", "2i", 0.121, 0.2869, 0.229], ["O", "2i", 0.1122, 0.4863, 0.9225], ["O", "2i", 0.2258, 0.8398, 0.1478], ["O", "2i", 0.2553, 0.0712, 0.0155], ["O", "2i", 0.335, 0.3916, 0.6259], ["O", "2i", 0.4434, 0.6711, 0.9843], ["O", "2i", 0.4742, 0.2111, 0.6337]], "relaxed_in": "r²SCAN+rVV10", "starting_structure": "a measured one from the Crystallography Open Database"}, "values": {"filled_shells": {"Co 3d": {"electrons_per_atom": 7.7, "centre_eV": -2.02, "lower_mark_eV": -6.0, "upper_mark_eV": -0.4}, "Mo 4d": {"electrons_per_atom": 4.8, "centre_eV": -1.72, "lower_mark_eV": -5.6, "upper_mark_eV": -0.1}, "H 1s": {"electrons_per_atom": 0.6, "centre_eV": -6.1, "lower_mark_eV": -9.1, "upper_mark_eV": -3.6}, "C 2p": {"electrons_per_atom": 2.5, "centre_eV": -5.36, "lower_mark_eV": -8.6, "upper_mark_eV": -1.6}, "O 2p": {"electrons_per_atom": 4.4, "centre_eV": -5.65, "lower_mark_eV": -8.6, "upper_mark_eV": -1.6}}, "shares_within_0.3_eV_of_the_valence_band_top_percent": {"Mo 4d": 35, "Co 3d": 29, "C 2p": 17, "O 2p": 14, "the rest": 5}, "shares_within_0.3_eV_of_the_conduction_band_bottom_percent": {"Co 3d": 38, "C 2p": 21, "Mo 4d": 17, "O 2p": 7, "the rest": 16}, "shares_of_the_highest_filled_state_percent": {"Mo 4d": 48, "Co 3d": 19, "O 2p": 13, "C 2p": 13, "the rest": 6}, "shares_of_the_lowest_empty_state_percent": {"Co 3d": 39, "C 2p": 19, "Mo 4d": 17, "O 2p": 8, "the rest": 17}}, "ground_state": {"method": "r²SCAN+rVV10", "program": "our DFT code", "energy_above_hull_meV_per_atom": 343, "magnetic_order": "none"}, "notes_on_the_results": {"notes": ["The remaining notes are on the crystal's structure and ground state.", "Its volume ends 6% smaller than in the measured structure from which it began. The calculation leaves out thermal and zero-point expansion.", "In our tests on crystals of molecules, so narrow a gap in r²SCAN+rVV10 was typically 40 to 50% narrower than HSE06's."]}, "run_times": {"this_property": ["Our DFT code, r²SCAN+rVV10 single point with density of states (62 atoms, 48 k-points, 7×7×7 k-mesh for the density of states): 6.9 min on 16 vCPUs (Intel Xeon)."]}}